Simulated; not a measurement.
{"formula": "CaYIrPd", "space_group": "F-43m", "property": "orbital make-up of the electronic states", "method": {"name": "r²SCAN, with Löwdin's projections of the states", "program": "our DFT code", "known_error": "In our tests on 61 crystals, our DFT code and VASP agreed within 0.05 eV on a centre and 1 point on a share nine times in ten, but another choice of orbitals often changes a share by 10 to 60% of itself, and typically moves a centre by 0.1 eV, or by 0.3 for an early metal's d and 0.7 for a metal's p."}, "notes": ["Our DFT code projects the states on free atoms' orbitals, made orthogonal by Löwdin's method, and our own script averages over energy, so counts and shares are approximate.", "A shell's centre is the mean energy of the middle 80% of its filled states, over all its element's atoms, and its marks are the means around their 10% and 90% points. Its count includes its share of the bonds, so a formally empty shell has one too.", "Energies are from the Fermi level, and states are counted down to −12 eV, or −17 for Y 4d. A shell may have gaps between its marks, so its centre is a mean and needn't be a level. Weight in a distant band can pull a mark far out, and the centre too.", "Densities of states are of both spins, and are converged to about 5%, except beside narrow peaks and in dips. Those at the Fermi level are averaged over about 0.1 eV, so beside a steep edge they take in its tail.", "The rest of the states lies in shells that aren't named, such as most elements' outer s, or in no orbital, as between the atoms. Most metals' empty p shells aren't projected on, so their neighbours' counts and shares take in part of that weight.", "The empty d shell of Ca is projected on for the shares, and not for the counts.", "The d shells of Ca and Y are wide enough to take in part of the neighbours' states, so their weight in the filled states and at the Fermi level can be too high.", "These states are calculated without spin–orbit coupling, which would split Ir 5d."], "values": {"filled_shells": {"Y 4d": {"electrons_per_atom": 2.1, "centre_eV": -2.39, "lower_mark_eV": -3.8, "upper_mark_eV": -0.6}, "Ir 5d": {"electrons_per_atom": 8.4, "centre_eV": -1.94, "lower_mark_eV": -3.2, "upper_mark_eV": -1.2}, "Pd 4d": {"electrons_per_atom": 9.5, "centre_eV": -2.96, "lower_mark_eV": -3.6, "upper_mark_eV": -1.7}}, "states_at_the_fermi_level_per_eV_per_atom": 0.15, "mean_states_per_eV_per_atom_in_ranges_from_the_fermi_level": {"−1.5 to 0 eV": 0.53, "−0.3 to 0 eV": 0.32, "0 to 0.3 eV": 0.19, "0 to 1.5 eV": 0.43}, "shares_at_the_fermi_level_percent": {"Y 4d": 34, "Ca 3d": 20, "Ir 5d": 16, "Pd 4d": 13, "the rest": 17}, "states_at_the_fermi_level_per_eV_per_atom_of_its_element": {"Ca 3d": 0.12, "Y 4d": 0.21, "Ir 5d": 0.096, "Pd 4d": 0.079}}, "structure": {"cell": {"a": 6.873}, "sites": [["Ca", "4a", 0, 0, 0], ["Y", "4b", 0.5, 0.5, 0.5], ["Ir", "4c", 0.25, 0.25, 0.25], ["Pd", "4d", 0.75, 0.75, 0.75]], "relaxed_in": "r²SCAN", "starting_structure": "a calculated one from the Alexandria database"}, "ground_state": {"method": "r²SCAN", "program": "our DFT code", "energy_above_hull_meV_per_atom": 77, "magnetic_order": "none"}, "notes_on_the_results": {"notes": ["Within 1.5 eV of the Fermi level the density of states, per eV and atom and averaged over about 0.1 eV, is highest (1.41) at the lower end of that range. Within 1.5 eV of the Fermi level it is lowest (0.11) at +0.05 eV."]}, "run_times": {"this_property": ["Our DFT code, r²SCAN single point with density of states, 2 runs (4 atoms, 9×9×9 k-mesh, 17×17×17 k-mesh for the density of states): 29 s each on 4 vCPUs.", "Of these, the runs added for the analysis of the shells (methods run: r²SCAN) used 1.9 vCPU-minutes.", "Of these, the runs added for the analysis of the Fermi level (methods run: r²SCAN) used 1.9 vCPU-minutes.", "A calculation may also rest on runs that weren't added for it."]}}